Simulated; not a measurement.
{"formula": "MgMn2Fe2(PO4)4", "space_group": "P1", "property": "orbital make-up of the electronic states", "method": {"name": "r²SCAN+U (U = 1.7 eV on Mn and 2.5 eV on Fe), with Löwdin's projections of the states", "program": "our DFT code", "known_error": "In our tests on eleven compounds of Cr to Ni, VASP's U, which acts on other orbitals than our DFT code's, gave the d states 1 to 9 points more of the valence edge, in one made the lowest empty state another band's, and moved the d states' centre up by up to 0.4 eV and the anion's p down by up to 0.6 in the five where those were compared, while another choice of orbitals often changes a share by 10 to 60% of itself."}, "notes": ["Our DFT code projects the states on free atoms' orbitals, made orthogonal by Löwdin's method, and our own script averages over energy, so counts and shares are approximate.", "A shell's centre is the mean energy of the middle 80% of its filled states, over all its element's atoms, and its marks are the means around their 10% and 90% points. Its count includes its share of the bonds, so a formally empty shell has one too.", "What a shell has below the lowest energy that is counted, as in the 2s bands of N, O and F, is left out, so its count can be short.", "Energies are from the valence-band top, and states are counted down to −12 eV. A shell may have gaps between its marks, so its centre is a mean and needn't be a level. Weight in a distant band can pull a mark far out, and the centre too.", "The U lowers the filled states of the shell that it acts on and raises the empty ones, so these figures depend on its size.", "The shares of the highest filled and the lowest empty state are means over any states that are degenerate with them. Those within 0.3 eV can differ, since a flatter band nearby can outweigh that state.", "The rest of the states lies in shells that aren't named, such as most elements' outer s, or in no orbital, as between the atoms. Most metals' empty p shells aren't projected on, so their neighbours' counts and shares take in part of that weight.", "The remaining notes are on the crystal's structure and ground state.", "In our tests on oxides, the gap in r²SCAN with a U missed measured ones by 0.5 eV on average, and was about as often too wide as too narrow.", "r²SCAN+U can choose the wrong magnetic order, or give one to a crystal that really has none."], "caution": "The crystal's structure or ground state is in some doubt; see the notes after the results.", "values": {"filled_shells": {"Mn 3d": {"electrons_per_atom": 5.0, "centre_eV": -3.45, "lower_mark_eV": -6.4, "upper_mark_eV": -1.1}, "Fe 3d": {"electrons_per_atom": 5.9, "centre_eV": -5.28, "lower_mark_eV": -8.5, "upper_mark_eV": -1.2}, "P 3p": {"electrons_per_atom": 1.0, "centre_eV": -6.78, "lower_mark_eV": -8.1, "upper_mark_eV": -3.9}, "O 2p": {"electrons_per_atom": 5.1, "centre_eV": -4.65, "lower_mark_eV": -8.1, "upper_mark_eV": -2.1}}, "shares_within_0.3_eV_of_the_valence_band_top_percent": {"Fe 3d": 81, "O 2p": 11, "Mn 3d": 6, "the rest": 2}, "shares_within_0.3_eV_of_the_conduction_band_bottom_percent": {"Mn 3d": 50, "O 2p": 37, "Fe 3d": 5, "P 3p": 1, "the rest": 6}, "shares_of_the_highest_filled_state_percent": {"Fe 3d": 79, "O 2p": 12, "Mn 3d": 6, "the rest": 2}, "shares_of_the_lowest_empty_state_percent": {"Mn 3d": 48, "O 2p": 35, "Fe 3d": 10, "P 3p": 1, "the rest": 6}}, "structure": {"cell": {"a": 4.801, "b": 6.03, "c": 10.11, "alpha": 90.54, "beta": 92.73, "gamma": 90.66}, "sites": [["Mg", "1a", -0.0028, 0.0006, 0.0005], ["Mn", "1a", 0.4796, 0.277, 0.7734], ["Mn", "1a", 0.9401, 0.7766, 0.7042], ["Fe", "1a", 0.0604, 0.2552, 0.2899], ["Fe", "1a", 0.5234, 0.7433, 0.2292], ["P", "1a", 0.1053, 0.7599, 0.3991], ["P", "1a", 0.4139, 0.7477, 0.9102], ["P", "1a", 0.5799, 0.2502, 0.0936], ["P", "1a", 0.8988, 0.2687, 0.5991], ["O", "1a", 0.1808, 0.7675, 0.5444], ["O", "1a", 0.2396, 0.5582, 0.326], ["O", "1a", 0.246, 0.9508, 0.3201], ["O", "1a", 0.2124, 0.2537, 0.6285], ["O", "1a", 0.2518, 0.9439, 0.8436], ["O", "1a", 0.2641, 0.2277, 0.096], ["O", "1a", 0.2989, 0.5372, 0.8391], ["O", "1a", 0.3124, 0.7582, 0.0539], ["O", "1a", 0.6876, 0.2424, 0.9508], ["O", "1a", 0.696, 0.4548, 0.1696], ["O", "1a", 0.7282, 0.7749, 0.9047], ["O", "1a", 0.7348, 0.0461, 0.1589], ["O", "1a", 0.7434, 0.0822, 0.6801], ["O", "1a", 0.7909, 0.7579, 0.372], ["O", "1a", 0.7663, 0.4729, 0.664], ["O", "1a", 0.8363, 0.2481, 0.4524]], "relaxed_in": "r²SCAN+U (U = 1.7 eV on Mn and 2.5 eV on Fe)", "starting_structure": "a calculated one from the Materials Project"}, "ground_state": {"method": "r²SCAN+U", "program": "our DFT code", "energy_above_hull_meV_per_atom": 43, "magnetic_order": "antiferromagnetic", "kind_of_order_is_decided_in_this_method": false}, "notes_on_the_results": {"notes": ["The remaining notes are on the crystal's structure and ground state.", "The magnetic order is undecided, since the lowest states are too close to rank with confidence.", "The electrons with a U may settle in several states, and this is the lowest that a search found in this cell."]}, "run_times": {"this_property": ["Our DFT code, r²SCAN+U single point with density of states (50 atoms, 90 k-points, 324-point k-mesh for the density of states, spin-polarised): 12 min on 16 vCPUs (AMD EPYC)."]}}